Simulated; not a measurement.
{"formula": "CaCuSeF", "space_group": "P4/nmm", "property": "relaxed structure and formation energy", "method": {"name": "r²SCAN", "program": "dft", "known_error": "On compounds other than oxides and halides in our tests, it missed measured formation enthalpies by 0.06 eV per atom and volumes by 1.6% on average. Its competing phases and elements may have used any of our builds. Put on one zero, their energies agreed within 0.13 meV per atom in nine of ten, but about one magnetic run in fifty ended in another state."}, "notes": ["A learned potential took the relaxation's first steps, and DFT finished it. No distortion of lower symmetry was looked for, except any that an order of spins or orbitals brings, so the crystal may be unstable against one.", "The hull is built from a list of measured and predicted phases of these elements, in the same method. Most of those were relaxed by a learned potential and then loosely by DFT, which in a few left the potential's cell as it was.", "In our tests the cohesive energies of 22 transition metals missed by 0.4 eV per atom on average, and a compound carries its elements' errors in proportion.", "The formation energy is relative to fcc Ca, fcc Cu, trigonal Se and F₂ molecules.", "Our list of phases has no other structure of this formula, so none was compared.", "r²SCAN puts Cu's and Ag's filled d levels too high, so such a compound's gap is typically 0.6 to 1.1 eV too narrow, and can close."], "structure": {"origin_choice": 2, "cell": {"a": 3.885, "c": 8.652}, "sites": [["Ca", "2c", 0.25, 0.25, 0.3488], ["Cu", "2a", 0.75, 0.25, 0], ["Se", "2c", 0.25, 0.25, 0.8177], ["F", "2b", 0.75, 0.25, 0.5]], "relaxed_in": "r²SCAN", "before_relaxation": {"source": "a calculated one, made by putting other elements into a structure from the Materials Project or the Crystallography Open Database and relaxing it with the learned potential PET-OMat", "space_group": "P4/nmm", "origin_choice": 2, "cell": {"a": 3.934, "c": 8.659}, "sites": [["Ca", "2c", 0.25, 0.25, 0.3463], ["Cu", "2a", 0.75, 0.25, 0], ["Se", "2c", 0.25, 0.25, 0.8177], ["F", "2b", 0.75, 0.25, 0.5]]}}, "values": {"formation_energy_eV_per_atom": -2.222, "energy_above_hull_meV_per_atom": 11, "cohesive_energy_eV_per_atom": 4.57, "band_gap_eV": 1.82, "gap_is_direct": true, "least_direct_gap_eV": 1.82, "density_g_per_cm3": 5.13, "volume_Å3_per_atom": 16.32, "magnetic_order": "none", "dimensions_of_bonding": 3, "is_polar": false, "nearest_neighbours_Å": {"Ca–F": 2.34, "Cu–Se": 2.5}, "neighbours": {"Ca": "4 F at 2.34 Å and 4 Se at 3.10 Å [CaF₄Se₄ square antiprism]", "Cu": "4 Se at 2.50 Å and 4 Cu at 2.75 Å [CuSe₄ tetrahedron, angles 102 to 113°]", "Se": "4 Cu at 2.50 Å and 4 Ca at 3.10 Å", "F": "4 Ca at 2.34 Å"}, "shortest_distances_of_other_pairs_Å": {"Ca–Cu": 3.59, "Ca–Ca": 3.79}, "lowest_mixture_of_other_formulas": [{"formula": "CaF2", "space_group": "Fm-3m", "share_of_atoms": 0.375, "formation_energy_eV_per_atom": -4.245, "structure_is_from": "the Materials Project"}, {"formula": "Cu3Se2", "space_group": "P-42_1m", "share_of_atoms": 0.312, "formation_energy_eV_per_atom": -0.191, "structure_is_from": "the Materials Project"}, {"formula": "CaSe", "space_group": "Fm-3m", "share_of_atoms": 0.25, "formation_energy_eV_per_atom": -2.324, "structure_is_from": "the Materials Project"}, {"formula": "Cu", "share_of_atoms": 0.062}], "energy_above_that_mixture_meV_per_atom": 11}, "notes_on_the_results": {"notes": ["Through its 4 Se and 4 F, Ca shares faces with 4 Ca, edges with 4 Ca and 4 Cu, and corners with 4 Ca and 8 Cu. Through its 4 Se, Cu shares edges with 4 Ca and 4 Cu, and corners with 8 Ca and 4 Cu (Cu–Se–Cu 102°).", "No moments survive from a start with parallel spins.", "The band gap is direct, at Γ."]}, "run_times": {"relaxation_and_ground_state": ["The learned potential PET-MAD, first guess at the structure, which DFT may not use (8 atoms): 9 s on 4 vCPUs (Intel Xeon).", "r²SCAN single point, 2 runs (8 atoms): 8 s (72 k-points, spin-polarised) and 9 s (294 k-points) on 4 vCPUs (AMD EPYC).", "r²SCAN relaxation (8 atoms, 72 k-points, 5 steps): 9 s on 4 vCPUs (AMD EPYC).", "r²SCAN single point with band energies, 2 runs (8 atoms, 72 k-points): 8 s (bands at 3 k-points) and 9 s (bands at 63 k-points) on 4 vCPUs (AMD EPYC).", "Together these used 3.5 vCPU-minutes."]}}